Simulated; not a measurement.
{"formula": "Bi12TiO20", "space_group": "I23", "property": "infrared spectrum", "method": {"name": "r²SCAN, from the harmonic vibrations at Γ and the Born charges", "program": "dft", "known_error": "In our tests of r²SCAN on 200 measured infrared and Raman lines of 41 crystals, half of the frequencies were within 1.6% and nine in ten within 7%, soft ones worst, but no intensity was compared with a measurement."}, "notes": ["By symmetry, the optical modes are 8A + 8E, seen in Raman spectra alone; and 24T, seen in both Raman and infrared spectra.", "The lines are at their harmonic, transverse frequencies. Stability away from Γ wasn't calculated. Only some are described one by one, mostly the strongest. Intensities are areas, averaged over directions and for a mole of the formula as it's written. A relative one has the largest as 100, and is null where symmetry forbids the line. Only the main shares of the kinetic energy are given. A line with no motion named may still stretch bonds.", "The values leave out spin–orbit coupling.", "The remaining notes are on the crystal's structure and ground state.", "With spin–orbit coupling a gap in r²SCAN is usually too narrow, so it needn't be nearer the real one than the gap without."], "caution": "The crystal's structure or ground state is in some doubt; see the notes after the results.", "structure": {"cell": {"a": 10.217}, "sites": [["Bi", "24f", 0.0159, 0.1769, 0.3189], ["Ti", "2a", 0, 0, 0], ["O", "8c", 0.1932, 0.1932, 0.1932], ["O", "8c", 0.3967, 0.3967, 0.3967], ["O", "24f", 0.0125, 0.3667, 0.7478]], "relaxed_in": "r²SCAN", "starting_structure": "a calculated one from the Materials Project"}, "values": {"infrared_active_lines": 24, "strongest_line_cm-1": 305, "its_intensity_km_per_mol": 6936, "total_intensity_km_per_mol": 35135, "highest_polar_longitudinal_frequency_cm-1": 688, "lines": [{"frequency_cm-1": 43, "symmetry": "T", "relative_intensity": 5, "raman_active": true, "kinetic_energy": "Bi 94%"}, {"frequency_cm-1": 104, "symmetry": "T", "relative_intensity": 23, "raman_active": true, "kinetic_energy": "Bi 70%, O 27%"}, {"frequency_cm-1": 123, "symmetry": "T", "relative_intensity": 56, "raman_active": true, "kinetic_energy": "O 47%, Bi 28%, Ti 25%", "motion": "shifts TiO₄ groups"}, {"frequency_cm-1": 229, "symmetry": "T", "relative_intensity": 61, "raman_active": true, "kinetic_energy": "O 91%"}, {"frequency_cm-1": 305, "symmetry": "T", "relative_intensity": 100, "raman_active": true, "kinetic_energy": "O 88%"}, {"frequency_cm-1": 455, "symmetry": "T", "relative_intensity": 74, "raman_active": true, "kinetic_energy": "O 97%", "motion": "stretches Bi–O"}, {"frequency_cm-1": 524, "symmetry": "T", "relative_intensity": 63, "raman_active": true, "kinetic_energy": "O 96%", "motion": "stretches Bi–O"}, {"frequency_cm-1": 594, "symmetry": "T", "relative_intensity": 37, "raman_active": true, "kinetic_energy": "O 91%", "motion": "stretches Bi–O"}, {"frequency_cm-1": 666, "symmetry": "T", "relative_intensity": 29, "raman_active": true, "kinetic_energy": "O 72%, Ti 27%", "motion": "stretches Ti–O antisymmetrically"}, {"frequency_cm-1": 718, "symmetry": "A", "relative_intensity": null, "raman_active": true, "kinetic_energy": "O 100%", "motion": "stretches Ti–O symmetrically"}], "all_absorbing_lines_cm-1": [43, 49, 55, 85, 96, 104, 111, 123, 128, 163, 187, 205, 229, 261, 301, 305, 355, 375, 455, 486, 524, 566, 594, 666], "their_relative_intensities": [5, 5, 0, 0, 20, 23, 0, 56, 2, 3, 4, 2, 61, 5, 11, 100, 4, 0, 74, 0, 63, 1, 37, 29]}, "ground_state": {"method": "r²SCAN", "program": "dft", "energy_above_hull_meV_per_atom": 0, "magnetic_order": "none"}, "notes_on_the_results": {"notes": ["The Born charges, as means over directions and each element's atoms, are 4.28 for Bi, 3.72 for Ti and −2.75 for O. A flat surface's strongest phonon polariton, at which the permittivity is −1, lies at 682 cm⁻¹.", "The remaining notes are on the crystal's structure and ground state.", "The ground state's band edges weren't searched for again with spin–orbit coupling, so its gap with that may be too wide.", "Without spin–orbit coupling, a wide gap in r²SCAN of an oxide of Bi is typically within about 10% of the measured edge of absorption."]}, "run_times": {"this_property": ["r²SCAN DFPT Γ-point phonons, permittivity and Born charges with their ground state (33 atoms, 3×3×3 k-mesh, 4×4×4 k-mesh for the field's response in a reduced basis): 10 min on 16 vCPUs (AMD EPYC)."]}}